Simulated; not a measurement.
{"title": "HF adding across the Si–N back bond (to *NH) of (*N)₂(*NH)Si(OCH₃), on β-Si₃N₄(0001) with 6.0 NH₂ and 6.0 NH per nm²", "sort": "addition across a back bond", "process": "chemical etching, by neutral molecules or atoms in a vacuum, with no ions, light or solvent", "equation": "(*N)₂(*NH)Si(OCH₃) + HF(g) → (*N)₂SiF(OCH₃)···*NH₂", "notation": "A star marks an atom that is bound to the rest of the solid, a dot a dangling bond, and (g) one molecule or atom in the gas.", "surface": "β-Si₃N₄(0001) with 6.0 NH₂ and 6.0 NH per nm². On the reacting Si atom, OCH₃ took the place of NH₂.", "molecules": ["HF, hydrogen fluoride"], "series": [{"series": "A molecule breaks one of a surface atom's bonds (the proton's relay: none; the surface: β-Si₃N₄(0001) with 6.0 NH₂ and 6.0 NH per nm²; the site: 1; the bond: to *NH (a back bond); the atom's end groups: (OCH₃); the atom's bonds to the solid: 3)", "what_changes": "the etchant", "here": "HF"}, {"series": "A molecule breaks one of a surface atom's bonds (the etchant: HF; the surface: β-Si₃N₄(0001) with 6.0 NH₂ and 6.0 NH per nm²; the site: 1; the bond: to *NH (a back bond); the atom's end groups: (OCH₃); the atom's bonds to the solid: 3)", "what_changes": "the proton's relay", "here": "none"}, {"series": "A molecule breaks one of a surface atom's bonds (the etchant: HF; the proton's relay: none; the surface: β-Si₃N₄(0001) with 6.0 NH₂ and 6.0 NH per nm²; the site: 1; the bond: to *NH (a back bond); the atom's bonds to the solid: 3)", "what_changes": "the atom's end groups", "here": "(OCH₃)"}, {"series": "A molecule breaks one of a surface atom's bonds (the etchant: HF; the proton's relay: none; the atom's end groups: (OCH₃); the atom's bonds to the solid: 3; the kind of bond: one to the solid)", "what_changes": "the surface and its site", "here": "β-Si₃N₄(0001) with 6.0 NH₂ and 6.0 NH per nm²; site 1; (*N)₂(*NH)Si(OCH₃); bond to *NH (a back bond)"}], "method": {"slab": "The slab was cut from the bulk crystal, with five atomic planes. Its lowest layers are held at the bulk's places, and their cut bonds are capped with H. Its top was annealed with the learned potential PET-MAD-S 1.6, and r²SCAN+rVV10 then chose among several forms. For this record DFT relaxed all but the 60 held atoms of the slab's 161 (Si₄₅CH₄₆N₆₈O), in a periodic cell of 13.16 by 13.16 Å at 120° (1.50 nm²) that is 25 Å high. The cell's sides and the held atoms' places were set beforehand, with our DFT code, another plane-wave PAW code.", "dft": "Plane-wave PAW DFT in VASP 6.6.1, with a cutoff of 500 eV, the Γ point alone, Gaussian smearing of 0.01 eV and a dipole correction. Each gas is one molecule in a box, at the same cutoff. The PAW datasets are VASP's C_GW_new, F_GW_new, H_GW, N_GW_new, O_GW_new and Si, whose projectors are applied in real space on slabs. Structures were converged on r²SCAN+rVV10's own forces, to 0.03 eV/Å unless a doubt says otherwise, by our optimiser, in which a learned potential only chooses the next point. Each energy is then a single point from a fresh start, with its total moment held at a whole number. Where a closed shell on a slab had orbitals that polarise easily, or a narrow gap, a start with opposed moments was tried too, and a triplet if that won, if the gap was narrow or, in r²SCAN+rVV10, if one atom had filled and empty levels close together. A molecule with a small gap was tried at other total moments. Other methods began from r²SCAN+rVV10's moments, and on a slab kept an open shell's total. The lowest state is given, and that search can miss a lower one. The values in HSE06-D3(BJ), rev-vdW-DF2 and RPBE are such single points on r²SCAN+rVV10's structures, and not those methods' own minima or saddles. RPBE has no dispersion term, so can put a state that dispersion binds, as it does a large adsorbed molecule, far too high. Short launches in RPBE start each run, seed its spins, and print the charges of r²SCAN+rVV10's orbitals, which they then hold still. Their energies and forces, of which VASP can warn, aren't used. HSE06's exact exchange is on VASP's coarser grid (PRECFOCK = Fast), which by an estimate puts about 1% of such cases off by 0.02 to 0.05 eV, or over 10% of a small value.", "search": "Paths were searched with the potential PET-MAD (PET-MAD-S 1.6, learned from r²SCAN without spin), with D3(BJ) added. From 1 choice of reacting atoms it relaxed 177 poses with the bonds half made, tried to climb from 26 of them to saddles, and drove the bonds from 16 other starts, and found 32 paths, repeats included. 7 of the lowest paths were then tried in DFT. The record gives one that runs downhill from the gas if there is one, and otherwise the lowest, preferring those without side reactions. Each saddle has a negative curvature in DFT, and was followed down on both sides. A lower path, or another reaction altogether, may exist. Any barrier between the gas and the path's start wasn't searched for in DFT. Beside those counts, a second search from 37 new starts, with another learned potential, offered DFT two further paths. The path that is given came from it. Adsorbed forms were then sought again, by 114 relaxations on PET-MAD, this time also keeping those in which a proton passes to a base. Some began on the nearby NH₂ groups, which was only tried for hydrogen halides. DFT relaxed 1 of the new forms, which gave the adsorbed complex.", "clusters": "A value “on a cluster” is the slab's in HSE06-D3(BJ), plus the named method's less HSE06-D3(BJ)'s on H10FN3OSi2, which is cut from each structure around the reacting atoms, with H on its 8 cut bonds. A gas is its own cluster. Those runs are PySCF's, all-electron and scalar-relativistic (X2C), with density fitting and no counterpoise correction. The functionals are in x2c-TZVPPall with added diffuse functions, and the VV10 and rVV10 terms are evaluated on densities that were converged without them. CCSD(T) is on restricted Hartree–Fock orbitals in x2c-TZVPPall, with a frozen core, and without the empty natural orbitals that MP2 and HSE06 hardly fill. MP2 adds those orbitals and the step to x2c-QZVPPall with diffuse functions, without extrapolating. Whatever the cluster leaves out, such as most of a molecule's binding by dispersion, stays the hybrid's. As a test of the cut, the change from r²SCAN+rVV10 to HSE06-D3(BJ) in the barrier differs by 0.00 eV between cluster and slab, or 0% of that value. In six steps of deposition, ωB97M-V's values on a cluster lay a mean 0.07 eV (6%) from its values on the whole slab in our DFT code, mostly binding more, and 0.19 eV (25%) for one adsorption.", "zero_point_terms": "They are harmonic, from the vibrations of 9 atoms at and around the reacting bonds, with all the others held. DFT's are from central differences of 0.03 Å, which soften the turning of an X–H, so that a free H₂'s or HF's reads up to about 200i cm⁻¹. "}, "known_errors": ["Where 17 saddles from the same search were set against experiments, mostly for small molecules on silicon and metals, r²SCAN+rVV10's energy from the gas was off by 0.38 eV on average (70% of their mean size), and too low in 16. Against seven measured activation energies of eliminations from silanes, halodisilanes and germanes in the gas, r²SCAN+rVV10 with zero-point terms was off by 0.18 eV on average (8%), and missed our mark on the changes between like reactions (0.28 eV off, or about 100% of their mean size). On those molecules ωB97M-V (7%) and CCSD(T) (5%) met our marks. The highest step of one atom's removal didn't predict the measured activation energies of eight whole etches of Si and SiO₂, and missed our mark. Three of those, all by halogens or their atoms, had a stage for which no path to a stable product was found, and the other five were off by 0.8 eV on average (about 80%). These checks, and any counts of repeated searches, are from calculations in our DFT code, another code. The quickest 26 of 28 steps that were searched afresh in both codes had the same sort of outcome, though in one a search found only a part of the path. Their r²SCAN+rVV10 barriers and other energies differed by a mean 0.018 eV (under 2%), and by at most 0.05 eV but for two reaction energies (0.13 and 0.28 eV), whose searches probably found different products. The other 2 weren't compared.", "In a random 44 steps with a whole barrier, a harder search from another seed moved that by a mean 0.04 eV (3%), and lowered no highest saddle by over 0.05 eV, but in two it found only a barrier 0.3 or 0.5 eV (5 or 48%) higher. Of eight with a partial or stray path, it lowered one by 1.05 eV (75% of those barriers' mean). Of 11 with no barrier, it gave a saddle in one. ", "Energies are electronic ones, extrapolated to no smearing, with no zero-point, thermal or entropy terms and no spin–orbit coupling. They hold for this slab and coverage, and the slab's size wasn't varied for this case.", "A lower adsorbed form may still lie nearby. "], "doubts": ["The crystal's own narrow channels run straight through the slab, to its held back."], "reacting_bonds": {"mechanism_searched": "The reacting Si atom gains F, and its N gains H. The learned potential found no product in which those two stay apart, so they may keep a dative bond (···).", "site_and_mechanism": "directly", "bonds_to_form": ["Si85–F162", "N99–H163"], "bonds_to_break": ["F162–H163"], "bonds_free_to_break_or_stay": ["Si85–N99"]}, "outcome": "One saddle was found on the path.", "values": [{"quantity": "barrier", "definition": "The energy of the saddle less that of the adsorbed complex. The path itself starts 0.31 eV above the latter, and no barrier between those two was calculated.", "eV": {"r²SCAN+rVV10": 1.45, "CCSD(T) on a cluster": 1.65, "HSE06-D3(BJ)": 1.55, "rev-vdW-DF2": 1.42, "RPBE": 1.68, "ωB97M-V on a cluster": 1.53}, "agreement": "The slab's 3 methods with dispersion span 0.13 eV, or 9% of r²SCAN+rVV10's value.", "zero_point_term_to_add_eV": {"r²SCAN+rVV10": 0.05}}, {"quantity": "saddle's energy from the gas", "definition": "The energy of the saddle less that of the reactants apart. It's negative where the saddle lies below the gas's level.", "eV": {"r²SCAN+rVV10": 0.59, "CCSD(T) on a cluster": 0.89, "HSE06-D3(BJ)": 0.79, "rev-vdW-DF2": 0.61, "RPBE": 1.13, "ωB97M-V on a cluster": 0.75}, "agreement": "The slab's 3 methods with dispersion agree on the sign, and span 0.20 eV, or 34% of r²SCAN+rVV10's value. RPBE, without dispersion, has the same sign as r²SCAN+rVV10.", "zero_point_term_to_add_eV": {"r²SCAN+rVV10": 0.1}}, {"quantity": "reverse barrier", "definition": "The energy of the saddle less that of the path's end.", "eV": {"r²SCAN+rVV10": 0.28, "CCSD(T) on a cluster": 0.37, "HSE06-D3(BJ)": 0.3, "rev-vdW-DF2": 0.27, "RPBE": 0.3, "ωB97M-V on a cluster": 0.31}, "agreement": "The slab's 3 methods with dispersion span 0.03 eV, or 11% of r²SCAN+rVV10's value.", "zero_point_term_to_add_eV": {"r²SCAN+rVV10": -0.04}}, {"quantity": "adsorption energy", "definition": "The energy of the adsorbed complex less that of the reactants apart. It's negative where the gas binds, before it reacts. Only places near the reacting sites were searched.", "eV": {"r²SCAN+rVV10": -0.86, "CCSD(T) on a cluster": -0.76, "HSE06-D3(BJ)": -0.76, "rev-vdW-DF2": -0.81, "RPBE": -0.54, "ωB97M-V on a cluster": -0.78}, "agreement": "The slab's 3 methods with dispersion agree on the sign, and span 0.10 eV, or 12% of r²SCAN+rVV10's value. RPBE, without dispersion, has the same sign as r²SCAN+rVV10.", "zero_point_term_to_add_eV": {"r²SCAN+rVV10": 0.05}}, {"quantity": "reaction energy", "definition": "The energy of the path's end less that of the reactants apart. It's negative where the step releases energy. The product is the minimum in which this path ends, and may not be the lowest.", "eV": {"r²SCAN+rVV10": 0.31, "CCSD(T) on a cluster": 0.52, "HSE06-D3(BJ)": 0.49, "rev-vdW-DF2": 0.34, "RPBE": 0.84, "ωB97M-V on a cluster": 0.44}, "agreement": "The slab's 3 methods with dispersion agree on the sign, and span 0.18 eV, or 58% of r²SCAN+rVV10's value. RPBE, without dispersion, has the same sign as r²SCAN+rVV10.", "zero_point_term_to_add_eV": {"r²SCAN+rVV10": 0.14}}, {"quantity": "reaction energy to the lowest product found", "definition": "The same equation's energy, to the lowest product found, which another step's search on this surface had reached in another program, and DFT relaxed again here. No path to that product was calculated. This case's series take this value. Its route or site: directly. In it Si85 is bonded to F162, O157, N94, N79 and N99; N99 is bonded to H163, H132, Si72 and Si85; F162 is bonded to Si85; H163 is bonded to N99.", "eV": {"r²SCAN+rVV10": 0.08, "HSE06-D3(BJ)": 0.28, "rev-vdW-DF2": 0.16, "RPBE": 0.61}, "agreement": "The slab's 3 methods with dispersion agree on the sign, and span 0.20 eV. RPBE, without dispersion, has the same sign as r²SCAN+rVV10."}], "rate_constants": {"about": "log₁₀ of rates in s⁻¹ over one saddle at one site, by harmonic transition-state theory. Each takes its method's energies, and r²SCAN+rVV10's quantum vibrations of the atoms that the zero-point terms cover, with those under 50 cm⁻¹ raised to that. The spread is that of the methods with dispersion. It isn't the whole error, since tunnelling, other paths, anharmonic motion and the other atoms' entropy are left out. None is given where a barrier is too low for the theory, or from a molecule that the method binds by under 3kT. They haven't been checked against measurements, and aren't rates of growth or etching.", "tables": [{"of": "From the gas over the saddle. It's for a free site and an ideal gas at 1 Torr, and holds while adsorbed molecules mostly desorb again. None is given where they would mostly fill the site.", "rates": [{"celsius": 250, "log10_per_second": {"r²SCAN+rVV10": -4.2, "CCSD(T) on a cluster": -7.0, "HSE06-D3(BJ)": -6.1, "rev-vdW-DF2": -4.3, "RPBE": -9.4, "ωB97M-V on a cluster": -5.7}, "spread_in_decades": 2.8}, {"celsius": 600, "log10_per_second": {"r²SCAN+rVV10": -1.6, "CCSD(T) on a cluster": -3.3, "HSE06-D3(BJ)": -2.7, "rev-vdW-DF2": -1.7, "RPBE": -4.7, "ωB97M-V on a cluster": -2.5}, "spread_in_decades": 1.7}]}, {"of": "From the adsorbed complex over the saddle. The molecule can desorb instead, so this doesn't rank gases by how readily they react.", "rates": [{"celsius": 25, "log10_per_second": {"r²SCAN+rVV10": -13.1, "CCSD(T) on a cluster": -16.5, "HSE06-D3(BJ)": -14.8, "rev-vdW-DF2": -12.5, "RPBE": -16.9, "ωB97M-V on a cluster": -14.5}, "spread_in_decades": 4.0}, {"celsius": 250, "log10_per_second": {"r²SCAN+rVV10": -2.1, "CCSD(T) on a cluster": -4.0, "HSE06-D3(BJ)": -3.1, "rev-vdW-DF2": -1.8, "RPBE": -4.3, "ωB97M-V on a cluster": -2.9}, "spread_in_decades": 2.2}, {"celsius": 600, "log10_per_second": {"r²SCAN+rVV10": 3.7, "CCSD(T) on a cluster": 2.5, "HSE06-D3(BJ)": 3.1, "rev-vdW-DF2": 3.9, "RPBE": 2.4, "ωB97M-V on a cluster": 3.2}, "spread_in_decades": 1.4}]}, {"of": "Backwards from the path's end over the saddle.", "rates": [{"celsius": 25, "log10_per_second": {"r²SCAN+rVV10": 8.7, "CCSD(T) on a cluster": 7.2, "HSE06-D3(BJ)": 8.5, "rev-vdW-DF2": 9.0, "RPBE": 8.5, "ωB97M-V on a cluster": 8.3}, "spread_in_decades": 1.8}, {"celsius": 250, "log10_per_second": {"r²SCAN+rVV10": 10.7, "CCSD(T) on a cluster": 9.8, "HSE06-D3(BJ)": 10.5, "rev-vdW-DF2": 10.8, "RPBE": 10.5, "ωB97M-V on a cluster": 10.4}, "spread_in_decades": 1.0}, {"celsius": 600, "log10_per_second": {"r²SCAN+rVV10": 11.7, "CCSD(T) on a cluster": 11.2, "HSE06-D3(BJ)": 11.6, "rev-vdW-DF2": 11.8, "RPBE": 11.6, "ωB97M-V on a cluster": 11.6}, "spread_in_decades": 0.6}]}]}, "states": {"about": "All of these are r²SCAN+rVV10's, unless a key names another method. An atom's number is its place in the cell, and a bonded neighbour is any atom within about 1.3 times the sum of the covalent radii, which at a saddle can be a mere contact. Energies count from the surface before the step, with any arriving gas far away. An imaginary wavenumber is from DFT's curvature along a direction that the optimiser's model gave, so its size is roughly a lower limit. Stiff vibrations are the harmonic ones above 1300 cm⁻¹, of the atoms around the reacting bonds alone. A slab's gap and edges are those of the whole thin slab at its k-points, surface states and underside included, so they aren't the material's own. Where a molecule has no bound empty level, its LUMO is a state of its box. The dipole is the whole cell's, and is positive where its positive end is on top. Bader's charges are from VASP's smooth valence density, in basins that critic2 found, and in tests lay up to 0.23 e from those of our DFT code (about 6% of Si's, and 10% of H's). ", "in_order": [{"state": "the surface before the step", "is": "a minimum", "lengths_Å": {"Si85–N99": 1.71}, "stiff_vibrations_per_cm": [3360], "bonded_neighbours_Å": {"Si85": "O157 1.65, N99 1.71, N94 1.72, N79 1.73", "N99": "H132 1.02, Si85 1.71, Si72 1.72"}, "bader_charges_e": {"Si85": 3.13, "N99": -2.01}, "gap_eV": {"r²SCAN+rVV10": 3.76, "HSE06-D3(BJ)": 4.23}, "band_edges_from_the_vacuum_eV": {"r²SCAN+rVV10": {"highest_filled": -4.3, "lowest_empty": -0.53}, "HSE06-D3(BJ)": {"highest_filled": -4.88, "lowest_empty": -0.65}}, "dipole_e_Å": 0.71, "angles_deg": {"Si85–N99–Si72": 127}}, {"state": "the arriving gas", "is": "a molecule of HF", "lengths_Å": {"F162–H163": 0.92}, "stiff_vibrations_per_cm": [4055], "bonded_neighbours_Å": {"F162": "H163 0.92", "H163": "F162 0.92"}, "bader_charges_e": {"F162": -0.77, "H163": 0.77}, "homo_lumo_gap_eV": {"r²SCAN+rVV10": 9.72, "HSE06-D3(BJ)": 10.73}}, {"state": "the adsorbed complex", "is": "a minimum off the path, the lowest that was found with the gas whole, which may lie at another site", "energy_eV": -0.86, "lengths_Å": {"F162–H163": 1.05, "H163–N149": 1.42, "F162–H130": 2.03}, "stiff_vibrations_per_cm": [1859, 3357], "bonded_neighbours_Å": {"H130": "N97 1.02", "N149": "H152 1.02, H155 1.02, Si92 1.78", "F162": "H163 1.05", "H163": "F162 1.05"}, "bader_charges_e": {"H130": 0.47, "N149": -1.58, "F162": -0.81, "H163": 0.68, "sum over the atoms from the gas": -0.13}, "gap_eV": {"r²SCAN+rVV10": 3.89, "HSE06-D3(BJ)": 4.39}, "dipole_e_Å": 0.49}, {"state": "the path's start", "is": "a minimum", "energy_eV": -0.55, "lengths_Å": {"Si85–F162": 3.61, "N99–H163": 2.99, "F162–H163": 0.97, "Si85–N99": 1.7}}, {"state": "the saddle", "is": "a saddle", "energy_eV": 0.59, "lengths_Å": {"Si85–F162": 2.24, "N99–H163": 1.03, "F162–H163": 1.69, "Si85–N99": 1.83}, "angles_deg": {"H163–F162–Si85": 68, "N99–Si85–F162": 70, "F162–H163–N99": 119, "Si85–N99–H163": 100}, "imaginary_wavenumber_per_cm": 236, "stiff_vibrations_per_cm": [1571, 3072, 3207], "bonded_neighbours_Å": {"Si85": "O157 1.67, N79 1.73, N94 1.75, N99 1.83, F162 2.24", "N99": "H163 1.03, H132 1.04, Si72 1.80, Si85 1.83", "F162": "Si85 2.24", "H163": "N99 1.03"}, "bader_charges_e": {"Si85": 3.11, "N99": -1.86, "F162": -0.84, "H163": 0.54, "sum over the atoms from the gas": -0.3}, "gap_eV": {"r²SCAN+rVV10": 3.89, "HSE06-D3(BJ)": 4.39}, "dipole_e_Å": 0.51}, {"state": "the path's end", "is": "a minimum", "energy_eV": 0.31, "lengths_Å": {"Si85–F162": 1.74, "N99–H163": 1.04, "F162–H163": 2.02, "Si85–N99": 1.88}, "stiff_vibrations_per_cm": [1654, 3056, 3156], "bonded_neighbours_Å": {"Si85": "O157 1.73, F162 1.74, N79 1.76, N94 1.82, N99 1.88", "N99": "H132 1.03, H163 1.04, Si72 1.78, Si85 1.88", "F162": "Si85 1.74", "H163": "N99 1.04"}, "bader_charges_e": {"Si85": 3.15, "N99": -1.84, "F162": -0.87, "H163": 0.51, "sum over the atoms from the gas": -0.36}, "gap_eV": {"r²SCAN+rVV10": 3.79, "HSE06-D3(BJ)": 4.23}, "dipole_e_Å": 0.61}]}, "structures": {"about": "Positions in Å of the reacting groups and the atoms that hold them, with the vacuum along +z. The minima and saddles are r²SCAN+rVV10's. The slab is periodic in its plane, so two bonded atoms may be printed a cell apart.", "the path's start": "Si72 -1.16 2.40 11.56; N79 1.97 1.39 11.55; Si85 1.55 2.24 12.98; N94 2.20 3.81 13.18; N99 -0.15 2.38 12.95; H132 -0.52 3.01 13.67; O157 2.02 1.39 14.36; F162 0.29 0.13 15.63; H163 0.93 0.48 14.99", "the saddle": "Si72 -1.21 2.44 11.51; N79 1.93 1.35 11.60; Si85 1.56 2.12 13.10; N94 2.15 3.77 13.14; N99 -0.22 2.55 13.01; H132 -0.41 3.45 13.50; O157 2.49 1.49 14.34; F162 0.33 0.46 13.98; H163 -0.61 1.82 13.63", "the path's end": "Si72 -1.22 2.46 11.50; N79 1.91 1.34 11.61; Si85 1.48 1.99 13.18; N94 2.10 3.70 13.17; N99 -0.29 2.62 13.01; H132 -0.41 3.58 13.39; O157 2.65 1.48 14.35; F162 0.56 0.67 13.84; H163 -0.88 2.08 13.67"}, "run_times": ["relaxations with the learned potential PET-MAD and D3(BJ) (161 atoms): 181 s on 8 vCPUs (AMD EPYC).", "search for the lowest product with the learned potential PET-MAD and D3(BJ) (163 atoms): 820 s on 16 vCPUs (Intel Xeon).", "search for the step's paths with the learned potential PET-MAD and D3(BJ) (163 atoms): 5,383 s on 16 vCPUs (AMD EPYC).", "starts for a second search with the learned potential PET-MAD and D3(BJ) (163 atoms): 631 s on 8 vCPUs (AMD EPYC).", "searches for saddles and their ends with a learned potential, and not DFT (163 atoms): 101 s on one shared H100.", "single points on a second search's paths with the learned potential PET-MAD and D3(BJ) (163 atoms): 307 s on 4 vCPUs (AMD EPYC).", "search for adsorbed complexes with the learned potential PET-MAD and D3(BJ) (163 atoms): 641 s on 16 vCPUs (Intel Xeon).", "single points of a molecule or a capped cluster in HSE06-D3(BJ), ωB97M-V, r²SCAN+rVV10, in a triple-zeta basis, in PySCF, 5 runs (2 to 17 atoms): 10 to 291 s each on 8 vCPUs (AMD EPYC).", "CCSD(T) of a molecule or a capped cluster in a triple-zeta basis, with MP2 in a quadruple-zeta one, in PySCF, 2 runs (2 to 15 atoms): 10 to 400 s each on 8 vCPUs (AMD EPYC).", "CCSD(T) of a molecule or a capped cluster in a triple-zeta basis, with MP2 in a quadruple-zeta one, in PySCF, 3 runs (17 atoms): 228 to 368 s each on 16 vCPUs (AMD EPYC, Intel Xeon)."]}